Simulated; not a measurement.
{"formula": "Mn2HfGe4O12", "space_group": "P4/nbm", "property": "refractive index and optical absorption", "method": {"name": "r²SCAN+U by independent particles, moved to HSE06's gap, without excitons, local fields, phonons or spin–orbit coupling", "program": "dft", "known_error": "We have no test on magnets, and in our tests on 54 other crystals with direct gaps over 1.2 eV, it missed the refractive index measured below the gap by 3% on average."}, "notes": ["In a magnet one shift for all transitions is crude, and those within an ion's own shell, which colour many such crystals, are missing.", "The onsets share the error of HSE06's gap. In our tests on eight chalcogenides of divalent manganese, HSE06 missed the measured gap by 0.3 eV on average, and was about 1 eV too narrow in the one oxide.", "The remaining notes are on the crystal's structure and ground state.", "In our tests on oxides of divalent Mn or Ni, the gap in r²SCAN with a U was mostly too narrow, by up to 1.8 eV.", "r²SCAN+U can choose the wrong magnetic order, or give one to a crystal that really has none."], "values": {"refractive_index_at_long_wavelengths": 1.85, "electronic_permittivity": 3.42, "refractive_index_at_589_nm": 1.88, "birefringence_at_long_wavelengths": 0.007, "birefringence_at_589_nm": 0.007, "abbe_number": 42, "onset_of_direct_absorption_at_1_per_μm_eV": 4.48, "onset_above_band_gap_eV": 1.14, "onset_of_direct_absorption_at_10_per_μm_eV": 5.53, "direct_absorption_at_589_nm_per_μm": 0, "efficiency_of_an_ideal_solar_cell_0.5_μm_thick_by_direct_absorption_percent": 0.2}, "structure": {"origin_choice": 2, "cell": {"a": 9.665, "c": 4.861}, "sites": [["Mn", "4e", 0, 0, 0], ["Hf", "2a", 0.25, 0.25, 0], ["Ge", "8l", 0.5156, 0.25, 0.5], ["O", "8m", 0.126, 0.874, 0.337], ["O", "16n", 0.074, 0.1687, 0.2365]], "relaxed_in": "r²SCAN+U (U = 1.7 eV on Mn)", "starting_structure": "a guess, made by putting other elements into another crystal's structure, and relaxing or resizing it with learned potentials"}, "ground_state": {"method": "r²SCAN+U", "program": "dft", "energy_above_hull_meV_per_atom": 0, "magnetic_order": "antiferromagnetic"}, "notes_on_the_results": {"notes": ["Every transition is moved up by 1.03 eV, which makes the least direct gap 3.34 eV, as in HSE06. That is also its band gap.", "The transition across r²SCAN+U's least direct gap, at Γ, is forbidden or nearly so: its Kane energy 2|p|²/m is under 0.01 eV. The first transition at that point whose mean Kane energy is 1 eV or more lies 1.94 eV higher.", "Direct absorption that is under 1 per μm, but can still matter in a thick piece, begins at the least direct gap of 3.34 eV.", "Some polarisation reaches 1 per μm at 4.42 eV, and at 4.55 eV all of them do, a spread of 0.13 eV. By axis, it is first reached at 4.42 eV across c and 4.55 eV along c.", "Up to 10 eV, the mean ε₂, smoothed by 0.1 eV, has peaks of 1.2 at 5.8 eV and 3.0 at 8.8 eV."]}, "run_times": {"this_property": ["HSE06 single point with band energies (38 atoms, 45 k-points, bands at 6 k-points, spin-polarised): 2.1 min on 32 vCPUs (Intel Xeon).", "r²SCAN+U single point with independent-particle optics (38 atoms, 80 k-points, 20-point k-mesh for the optics, 317 bands, k·p interpolation between the k-points, spin-polarised): 64 s on 16 vCPUs (AMD EPYC).", "r²SCAN+U single point with independent-particle optics (38 atoms, 80 k-points, 1 k-point for the optics, 82 empty bands, spin-polarised): 41 s on 16 vCPUs (AMD EPYC).", "Together these used 96 vCPU-minutes."]}}